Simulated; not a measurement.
{"material": "amorphous SiO₂/largely crystalline HfO₂ with an oxide layer of 75% Ge and 25% Nb", "family": "dipole layers between amorphous silica and largely crystalline hafnia", "design": {"dopant": "Nb", "codopant": "Ge", "share": 75}, "added_cations_1e14_per_cm2": {"Ge": 5.44, "Nb": 1.81}, "method": "Learned potentials made this structure. NEP89 quenched the two films, and PET-MAD relaxed them, and then, with every mass set to 25 u, melted the middle of the stack at 5000 K, held it at 3200 K for 4.5 ps, cooled it to 1400 K in 9 ps and then to 100 K, and relaxed it. r²SCAN at 500 eV (PAW, Γ point, dipole correction) then relaxed it for up to 12 steps, towards 0.12 eV/Å. Atoms tagged 0 stayed where the potentials put them, and those tagged 2 moved as one body. The undoped stacks' and crystalline oxides' values were calculated beforehand in the DFT code, with the same PAW files. A threshold shift is the vacuum step of a blank, which is the same stack with a layer of HfO₂, less this stack's.", "check_against_measurements": "This method missed its check: for six elements, differences between mean shifts were 0.32 V off, where 0.25 was allowed and predicting no change gives 0.44. That supports a large change's direction, and not its size. The other quantities are unchecked. No measured shift was compared for Ge. No measured shift was compared for Nb.", "limits": "There is no silicon channel, gate metal or fixed charge, and the layer was put at the interface by hand. The potentials have no explicit long-range electrostatics. PET-MAD's energies favour large dipoles more than r²SCAN's do, so it probably exaggerates differences between layers. The slab's free faces can set its gap. The melt's height is fixed by an assumed volume for each oxide, which the added thickness mostly repeats.", "note": "This is one small glass. Its step scatters from glass to glass by 0.6 to 1.2 V, depending on the layer, so only the mean of many is a prediction. A state's shares are as the DFT code divides it among the atoms, and another division would give other shares.", "zero_of_the_shifts": "The blank only adds HfO₂ to HfO₂, which should shift nothing, yet its vacuum step lies 0.26 ± 0.05 V from that of the stack with no layer, for an unknown cause. So the zero of these shifts is unsure by about that much, and those from the blank were mostly more negative than the measured ones. This layer's mean shift is negative from the blank and positive from the stack with no layer, so the calculation doesn't show which way it moves a threshold.", "threshold_shift_of_all_cells_V": {"mean": -0.084, "standard_error": 0.078, "cells": 128, "mean_from_the_stack_with_no_layer": 0.18}, "r2SCAN": {"vacuum_step_hafnia_less_silica_eV": -1.904, "slab_gap_eV": 4.04, "highest_filled_state_shares": {"O": 0.95, "Si": 0.0, "Hf": 0.05, "Ge": 0.0, "Nb": 0.0}, "lowest_empty_state_shares": {"O": 0.41, "Si": 0.01, "Hf": 0.11, "Ge": 0.08, "Nb": 0.39}, "threshold_shift_V": 0.214, "largest_force_left_eV_per_angstrom": 0.088, "dopants": {"Ge": {"effective_coordination_number": 4.14, "oxygen_bond_angstrom": 1.769, "share_of_its_oxygens_on_Si": 0.36, "share_of_its_oxygens_on_Hf": 0.55}, "Nb": {"effective_coordination_number": 3.86, "oxygen_bond_angstrom": 1.878, "share_of_its_oxygens_on_Si": 0.44, "share_of_its_oxygens_on_Hf": 0.33}}, "Si_O_Si_bridges": 42, "oxygens_on_one_Si": 12, "O_O_bonds": 0}, "structure_from_the_learned_potentials": {"cell_angstrom": [10.5, 10.5, 29.0], "elements": "O O O O O O O O O Si O O Si Si O Si Si Si O O O O O O O Si O O O O O Si O O O O O O O O O O Si Si Si O Si O O O Si O O O Si Si O O Si Si Si O Si O Si Si O O Si O Si Si O Hf O O O O O O O Hf Hf O O O Hf Hf O Hf O O O Hf Hf O Hf O O O Hf O O O O O O Hf O O O O Hf O O Hf O Hf Hf O O O O Hf O Hf O O O O O Hf O Hf Hf O Hf Hf O Hf O Hf O O Ge Ge Nb O O Ge O O Ge O O Nb O O O O O O Ge O O Ge O O O", "tags": "1001000100101011101011011101100011011110001100100000001011101111101100002221211212211121211222111111121212112122211111221221121112222212212221221111111111111111111111111", "positions_angstrom": [[2.074, 1.761, 10.382], [7.977, 2.748, 6.732], [0.426, 9.484, 7.314], [3.168, 9.197, 13.076], [2.584, 2.646, 5.604], [4.185, 0.449, 6.066], [9.515, 9.741, 5.128], [1.572, 5.761, 9.712], [2.039, 4.202, 7.631], [7.746, 1.691, 7.928], [1.205, 0.342, 13.897], [6.371, 1.012, 7.471], [1.968, 0.619, 9.211], [0.568, 9.525, 5.688], [5.978, 3.623, 14.091], [5.285, 4.942, 9.503], [1.408, 6.386, 11.191], [9.56, 9.828, 8.102], [5.064, 0.775, 9.828], [1.297, 8.131, 5.19], [8.661, 6.182, 9.9], [2.916, 9.833, 9.343], [8.597, 4.931, 5.49], [7.706, 7.778, 11.5], [7.318, 2.127, 9.454], [10.477, 1.344, 13.593], [0.085, 3.268, 6.102], [7.024, 5.784, 13.057], [5.727, 5.936, 10.728], [8.351, 9.051, 7.347], [9.152, 0.88, 7.932], [5.559, 10.349, 6.724], [3.766, 3.097, 12.638], [0.001, 7.226, 11.323], [2.138, 6.81, 7.366], [0.384, 0.282, 9.483], [9.316, 8.87, 9.544], [6.121, 2.219, 11.817], [8.864, 9.547, 15.139], [9.245, 4.48, 8.074], [2.243, 1.184, 7.757], [7.773, 6.522, 7.442], [6.448, 6.8, 11.928], [3.921, 8.237, 11.976], [9.147, 3.828, 6.566], [1.614, 5.299, 5.308], [5.225, 2.53, 13.124], [8.038, 7.598, 5.105], [1.598, 0.23, 5.355], [6.657, 4.666, 8.701], [1.607, 3.85, 6.112], [4.051, 5.562, 8.624], [10.165, 6.702, 6.47], [6.602, 9.758, 5.584], [5.864, 2.127, 10.209], [1.216, 6.734, 6.031], [9.586, 1.713, 14.834], [5.189, 7.516, 12.698], [4.539, 9.8, 9.405], [2.69, 1.112, 6.187], [6.993, 4.85, 14.35], [2.717, 7.309, 11.445], [9.072, 7.616, 10.541], [4.742, 8.858, 10.702], [2.064, 9.517, 14.215], [8.066, 5.465, 8.622], [4.903, 3.414, 9.91], [9.675, 0.874, 12.263], [8.619, 6.443, 6.069], [5.19, 9.317, 7.956], [2.451, 5.576, 8.379], [8.099, 9.102, 5.735], [5.626, 3.95, 22.078], [4.156, 7.451, 23.465], [2.861, 2.204, 23.84], [4.474, 7.664, 17.963], [5.303, 9.2, 23.891], [6.973, 5.659, 20.304], [9.506, 6.988, 16.165], [8.156, 3.952, 21.888], [4.336, 2.336, 20.027], [6.743, 5.7, 22.369], [1.492, 2.203, 22.365], [1.831, 2.104, 20.254], [1.775, 5.782, 20.214], [2.249, 3.924, 14.705], [1.493, 9.202, 22.363], [0.428, 5.954, 18.62], [0.054, 2.2, 23.892], [3.488, 0.402, 19.914], [6.53, 4.137, 18.213], [2.862, 9.205, 23.838], [2.86, 5.706, 23.839], [4.156, 0.45, 23.468], [8.163, 4.048, 19.635], [5.097, 0.452, 18.559], [2.954, 3.942, 19.808], [2.239, 0.367, 18.256], [3.75, 3.522, 17.95], [9.486, 5.592, 20.031], [5.912, 9.116, 18.252], [2.906, 7.452, 21.881], [1.845, 9.213, 20.199], [5.301, 5.7, 23.89], [0.28, 9.534, 16.995], [8.111, 5.703, 23.844], [7.003, 2.166, 19.894], [5.444, 2.419, 18.294], [0.376, 3.953, 22.079], [9.553, 2.541, 19.952], [0.377, 7.453, 22.078], [0.055, 9.202, 23.891], [9.407, 7.452, 23.471], [1.3, 3.958, 18.52], [1.213, 5.585, 16.688], [5.388, 5.859, 17.731], [1.74, 7.613, 18.316], [8.48, 0.718, 16.232], [4.155, 3.95, 23.469], [8.156, 0.452, 21.886], [6.977, 7.243, 18.15], [8.113, 2.204, 23.845], [8.158, 7.451, 21.886], [0.517, 1.979, 18.65], [9.897, 7.857, 19.016], [6.744, 2.202, 22.37], [4.216, 5.613, 19.452], [4.153, 1.629, 16.427], [2.865, 9.97, 15.577], [2.906, 0.452, 21.882], [5.628, 0.452, 22.078], [9.409, 0.45, 23.469], [0.378, 0.452, 22.074], [1.491, 5.704, 22.365], [3.252, 7.471, 19.684], [5.303, 2.201, 23.895], [6.744, 9.202, 22.368], [8.372, 0.609, 19.631], [5.63, 7.451, 22.077], [9.406, 3.951, 23.472], [8.112, 9.204, 23.843], [8.143, 7.273, 19.824], [2.904, 3.952, 21.884], [0.053, 5.702, 23.893], [2.176, 3.723, 13.001], [8.573, 5.52, 16.221], [0.143, 1.76, 10.828], [9.113, 4.884, 17.738], [1.556, 5.142, 12.244], [5.405, 0.662, 15.592], [9.249, 1.754, 17.678], [3.979, 5.389, 16.35], [2.566, 0.855, 16.587], [6.752, 5.672, 15.838], [5.131, 1.102, 13.924], [2.461, 4.299, 16.515], [7.247, 9.196, 20.161], [4.449, 9.097, 20.016], [1.015, 8.312, 14.541], [1.482, 2.217, 16.644], [9.863, 3.157, 10.27], [7.739, 10.2, 17.939], [10.148, 8.531, 15.658], [0.832, 2.574, 12.758], [5.706, 9.593, 16.201], [0.681, 9.099, 18.731], [6.688, 1.691, 16.295], [10.313, 0.064, 19.378], [8.56, 4.506, 14.766]]}, "structure_after_r2SCAN": {"cell_angstrom": [10.5, 10.5, 29.0], "elements": "O O O O O O O O O Si O O Si Si O Si Si Si O O O O O O O Si O O O O O Si O O O O O O O O O O Si Si Si O Si O O O Si O O O Si Si O O Si Si Si O Si O Si Si O O Si O Si Si O Hf O O O O O O O Hf Hf O O O Hf Hf O Hf O O O Hf Hf O Hf O O O Hf O O O O O O Hf O O O O Hf O O Hf O Hf Hf O O O O Hf O Hf O O O O O Hf O Hf Hf O Hf Hf O Hf O Hf O O Ge Ge Nb O O Ge O O Ge O O Nb O O O O O O Ge O O Ge O O O", "tags": "1001000100101011101011011101100011011110001100100000001011101111101100002221211212211121211222111111121212112122211111221221121112222212212221221111111111111111111111111", "positions_angstrom": [[2.111, 1.834, 10.371], [7.977, 2.748, 6.732], [0.426, 9.484, 7.314], [3.324, 9.256, 13.0], [2.584, 2.646, 5.604], [4.185, 0.449, 6.066], [9.515, 9.741, 5.128], [1.598, 5.751, 9.726], [2.039, 4.202, 7.631], [7.746, 1.691, 7.928], [1.373, 0.358, 13.858], [6.371, 1.012, 7.471], [1.998, 0.664, 9.233], [0.568, 9.525, 5.688], [6.169, 3.632, 14.118], [5.286, 4.936, 9.503], [1.464, 6.395, 11.198], [9.56, 9.828, 8.102], [5.135, 0.763, 9.883], [1.297, 8.131, 5.19], [8.684, 6.184, 9.888], [2.958, 9.89, 9.403], [8.597, 4.931, 5.49], [7.749, 7.779, 11.487], [7.346, 2.147, 9.443], [10.663, 1.394, 13.613], [0.085, 3.268, 6.102], [7.133, 5.79, 13.044], [5.759, 5.906, 10.74], [8.351, 9.051, 7.347], [9.152, 0.88, 7.932], [5.559, 10.349, 6.724], [3.93, 3.118, 12.662], [0.044, 7.212, 11.316], [2.138, 6.81, 7.366], [0.416, 0.328, 9.513], [9.353, 8.869, 9.54], [6.252, 2.274, 11.804], [9.119, 9.57, 15.142], [9.245, 4.48, 8.074], [2.243, 1.184, 7.757], [7.773, 6.522, 7.442], [6.51, 6.78, 11.917], [4.008, 8.223, 11.936], [9.147, 3.828, 6.566], [1.614, 5.299, 5.308], [5.397, 2.565, 13.136], [8.038, 7.598, 5.105], [1.598, 0.23, 5.355], [6.657, 4.666, 8.701], [1.607, 3.85, 6.112], [4.051, 5.562, 8.624], [10.165, 6.702, 6.47], [6.602, 9.758, 5.584], [5.909, 2.141, 10.218], [1.216, 6.734, 6.031], [9.852, 1.778, 14.906], [5.248, 7.488, 12.686], [4.579, 9.814, 9.415], [2.69, 1.112, 6.187], [7.194, 4.864, 14.336], [2.762, 7.335, 11.435], [9.116, 7.608, 10.534], [4.82, 8.798, 10.644], [2.262, 9.558, 14.173], [8.066, 5.465, 8.622], [4.917, 3.404, 9.91], [9.771, 0.954, 12.336], [8.619, 6.443, 6.069], [5.19, 9.317, 7.956], [2.451, 5.576, 8.379], [8.099, 9.102, 5.735], [5.987, 3.969, 22.059], [4.518, 7.469, 23.446], [3.222, 2.222, 23.821], [4.768, 7.68, 17.935], [5.664, 9.219, 23.872], [7.304, 5.674, 20.286], [9.755, 7.0, 16.144], [8.517, 3.97, 21.869], [4.655, 2.369, 19.991], [7.104, 5.719, 22.35], [1.853, 2.222, 22.346], [2.164, 2.115, 20.22], [2.103, 5.808, 20.192], [2.46, 3.943, 14.701], [1.855, 9.221, 22.344], [0.74, 5.982, 18.601], [0.416, 2.219, 23.873], [3.809, 0.429, 19.886], [6.832, 4.152, 18.198], [3.223, 9.224, 23.819], [3.221, 5.725, 23.82], [4.518, 0.469, 23.449], [8.472, 4.065, 19.595], [5.416, 0.474, 18.556], [3.283, 3.967, 19.779], [2.546, 0.337, 18.229], [4.08, 3.578, 17.914], [9.794, 5.614, 19.975], [6.207, 9.132, 18.234], [3.268, 7.471, 21.862], [2.168, 9.231, 20.184], [5.662, 5.718, 23.872], [0.551, 9.547, 16.98], [8.472, 5.722, 23.826], [7.331, 2.183, 19.878], [5.752, 2.442, 18.256], [0.737, 3.971, 22.06], [9.882, 2.58, 19.944], [0.738, 7.471, 22.059], [0.416, 9.221, 23.872], [9.768, 7.47, 23.452], [1.627, 3.992, 18.497], [1.484, 5.63, 16.667], [5.668, 5.876, 17.702], [2.051, 7.642, 18.293], [8.741, 0.731, 16.242], [4.516, 3.968, 23.45], [8.518, 0.47, 21.867], [7.267, 7.26, 18.142], [8.474, 2.222, 23.827], [8.519, 7.469, 21.868], [0.812, 2.014, 18.644], [10.216, 7.886, 19.018], [7.105, 2.221, 22.352], [4.54, 5.64, 19.448], [4.421, 1.633, 16.433], [3.109, 10.03, 15.5], [3.267, 0.471, 21.863], [5.99, 0.471, 22.06], [9.77, 0.469, 23.45], [0.739, 0.47, 22.056], [1.853, 5.722, 22.346], [3.567, 7.493, 19.661], [5.664, 2.22, 23.876], [7.106, 9.22, 22.349], [8.687, 0.626, 19.614], [5.992, 7.47, 22.058], [9.768, 3.97, 23.453], [8.473, 9.223, 23.824], [8.454, 7.298, 19.799], [3.265, 3.971, 21.865], [0.415, 5.721, 23.874], [2.334, 3.751, 12.998], [8.853, 5.514, 16.172], [0.187, 1.799, 10.848], [9.41, 4.868, 17.68], [1.677, 5.166, 12.266], [5.663, 0.682, 15.574], [9.523, 1.74, 17.708], [4.24, 5.441, 16.312], [2.832, 0.867, 16.567], [7.013, 5.676, 15.836], [5.341, 1.127, 13.921], [2.736, 4.346, 16.496], [7.573, 9.213, 20.154], [4.766, 9.114, 19.995], [1.254, 8.328, 14.525], [1.769, 2.24, 16.654], [9.877, 3.193, 10.32], [8.038, 10.192, 17.933], [10.403, 8.546, 15.649], [0.99, 2.614, 12.77], [5.971, 9.615, 16.19], [0.999, 9.131, 18.709], [6.951, 1.709, 16.284], [10.633, 0.085, 19.381], [8.782, 4.538, 14.689]]}, "run_times": ["melt and quench of 2 cells with the learned potential PET-MAD, 64 runs (169 atoms): 3,325 to 6,371 s each on 4 vCPUs (AMD EPYC, Intel Xeon).", "r²SCAN relaxation, 128 runs (169 atoms): 109 to 1,990 s each on 16 vCPUs (AMD EPYC, Intel Xeon).", "HSE06 single point, 4 runs (169 atoms): 419 to 728 s each on 16 vCPUs (AMD EPYC, Intel Xeon)."]}